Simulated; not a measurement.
{"formula": "BiOCl", "space_group": "P4/nmm", "property": "relaxed structure and ground state", "method": {"name": "PBE0", "program": "dft", "in_general": "The crystal is relaxed with density functional theory in a plane-wave PAW code, using PBE0, a hybrid functional with a quarter of exact exchange, with spin. DFT starts from a learned potential's guess (PET-MAD or PET-OMat) where that lies near the starting structure, and from the starting structure too where the guess goes far. A few collinear magnetic orders are tried wherever a moment survives, and the relaxation keeps the starting symmetry unless such an order lowers it. All this is at 0 K, for perfectly ordered crystals, without zero-point energy, spin–orbit coupling, a Hubbard U or long-range dispersion forces. Here r²SCAN relaxes each crystal first and searches its magnetic orders. PBE0 then relaxes it again on a coarser k-mesh, and its energy is corrected to the usual mesh by the change that r²SCAN shows between the two. In HSE06, where we tested it, that leaves an error of about 2 meV per atom in an insulator, and up to 20 in a metal. Where both functionals give a crystal no moments and a gap of over 0.15 eV, and r²SCAN shows that the coarser mesh displaces its structure, that is corrected in the same way.", "caveats": ["Spin–orbit coupling, which is left out, may narrow this gap. In our tests on 266 insulators with bismuth, pooled over methods from PBE and r²SCAN to hybrids and G₀W₀, it took 0.45 eV off the gap in the median, and up to 1.7."]}, "values": {"volume_Å3_per_atom": 19.74, "density_g_per_cm3": 7.3, "formation_energy_eV_per_atom": -1.247, "band_gap_eV": 4.29, "least_direct_gap_eV": 4.96, "magnetic_order": "none"}, "structure": {"origin_choice": 2, "cell": {"a": 3.87, "c": 7.909}, "sites": [["Bi", "2c", 0.25, 0.25, 0.1584], ["O", "2a", 0.75, 0.25, 0], ["Cl", "2c", 0.25, 0.25, 0.6681]], "relaxed_in": "PBE0", "starting_structure": "a measured one from the Crystallography Open Database", "before_relaxation": {"space_group": "P4/nmm", "origin_choice": 2, "cell": {"a": 3.886, "c": 7.349}, "sites": [["Bi", "2c", 0.25, 0.25, 0.171], ["O", "2a", 0.75, 0.25, 0], ["Cl", "2c", 0.25, 0.25, 0.6472]]}}, "measured": ["Measured at an unlisted temperature: a = 3.886 Å and c = 7.349 Å (Biswas et al., Crystal Growth & Design, 2013; COD 4509949). The relaxed volume is 6.7% larger. In the measured cell, the relaxed fractional coordinates put every atom within 0.16 Å of its measured place."], "notes_on_the_results": {"notes": ["Relaxed BiOCl: space group P4/nmm, 6 atoms in the primitive cell, 19.74 Å³ per atom, 7.30 g/cm³", "Neighbours: Bi has 4 O at 2.30 Å and 4 Cl at 3.06 Å. O has 4 Bi at 2.30 Å. Cl has 4 Bi at 3.06 Å. The shortest Bi–Bi distance is 3.71 Å.", "The strongest bonds, judged by their lengths, form layers, and the shortest contact between those is Cl–Cl at 3.82 Å.", "Formation energy: −1.247 eV per atom, from rhombohedral Bi (space group R-3m), O₂ molecules and Cl₂ molecules.", "Magnetism: no moments.", "r²SCAN had relaxed the crystal to 19.16 Å³ per atom.", "Band gap (PBE0): 4.29 eV, indirect, from a point near k = (0.42, 0, 0.5) to Z. The least direct gap is 4.96 eV, at Z. Spin–orbit coupling, which is left out, may narrow this gap. In our tests on 266 insulators with bismuth, pooled over methods from PBE and r²SCAN to hybrids and G₀W₀, it took 0.45 eV off the gap in the median, and up to 1.7. On this structure r²SCAN's gap is 3.03 eV, and its least direct gap is 3.57 eV. Here k is in the reciprocal axes of the conventional cell."]}, "run_times": {"this_calculation": ["r²SCAN single point, 3 runs (6 atoms): from 2 s (32 k-points) to 9 s (72 k-points, spin-polarised) on 4 vCPUs (Intel Xeon), summing to 15 s.", "r²SCAN relaxation, 2 runs (6 atoms): 6 s (384 k-points, 2 steps) and 11 s (72 k-points, 6 steps) on 4 vCPUs (Intel Xeon 6975P-C).", "PBE0 relaxation (6 atoms, 32 k-points, 9 steps): 54 s on 16 vCPUs (AMD EPYC).", "r²SCAN single point with band energies, 2 runs (6 atoms, 72 k-points): 3 s (bands at 16 k-points) and 4 s (bands at 71 k-points) on 4 vCPUs (AMD EPYC).", "PBE0 single point with band energies (6 atoms, 75 k-points, bands at 2 k-points): 9 s on 16 vCPUs (AMD EPYC).", "Together these used 19 vCPU-minutes."]}}